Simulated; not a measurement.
{"formula": "HfGeO4", "space_group": "I4_1/a", "property": "band gap's change with temperature", "method": {"name": "the non-adiabatic theory of Allen, Heine and Cardona, with r²SCAN's electrons and harmonic phonons from displaced atoms in a supercell, and a learned potential's thermal expansion", "program": "VASP 6.6.1, with our DFT code for the Born charges, the electronic permittivity and the expansion's effect on the gap; UPET 0.3.1 for the learned potentials; phonopy 4.13.0 to test the phonons; and our own scripts for the force constants, the longest polar waves, Fröhlich's estimate and the expansion", "known_error": "In our tests on tetrahedral group IV, III–V and II–VI semiconductors, 12 slopes near 300 K were typically 12% off measurement, mostly too gentle, and 15 zero-point shifts 40% off (most against the values in Miglio et al., arXiv:2011.12765), mostly too large in size, but other crystals may err far more: in LiH the method missed nearly all of the gap's measured fall from 0 to 300 K."}, "notes": ["Each shift, and each change of the cell, is from the static crystal, whose atoms are at rest. A band edge's shift is positive upward in energy. The edges' wave vectors are the ground state's, and a real or warm crystal may order its valleys otherwise. Excitons, spin–orbit coupling and the phonons' anharmonicity are left out.", "The thermal expansion is by the quasi-harmonic approximation to first order, in the learned potential PET-OMAD, on a structure that the potential relaxed and DFT didn't. Its strains are put on the cell that is given, and DFT gives their effect on the gap.", "Such potentials' expansions are typically 10 to 20% off measurement, and sometimes far more, and they often err on which axis expands more.", "The phonons were calculated in one supercell, of 96 atoms and with one wave vector for its electrons, and interpolated to a mesh of 16×16×16, with a correction for longer polar waves.", "A broadening of the levels by 20 meV leaves the polar phonons' part of the slope unsure by about 20%, and usually too steep.", "With Hf, spin–orbit coupling can change an edge and its shift.", "Fröhlich's binding, αħω, is what the field of the polar phonons alone would give a carrier at its band edge, and is only for comparison. Its mass is the square of the mean of √m over directions and over the edge's bands, a polar phonon's energy from the edge.", "A band edge's k is in the reciprocal vectors of the cell that is given.", "The gap at 300 K is the ground state's gap without spin–orbit coupling plus the shift, so it has that gap's error.", "The remaining notes are on the crystal's structure and ground state.", "The gap in r²SCAN is typically 20 to 30% too narrow, by our tests."], "caution": "Some of these results are doubtful; see the notes after them.", "values": {"slope_at_300_K_meV_per_K": -0.79, "zero_point_shift_meV": -622, "shift_at_300_K_meV": -743, "change_from_0_to_300_K_meV": -121, "band_gap_at_300_K_in_r²SCAN_eV": 4.26, "by_vibrations_at_a_fixed_lattice": {"slope_at_300_K_meV_per_K": -0.7, "zero_point_shift_meV": -580, "shift_at_300_K_meV": -687}, "by_thermal_expansion": {"slope_at_300_K_meV_per_K": -0.09, "zero_point_shift_meV": -42, "shift_at_300_K_meV": -56}, "valence_edge_at_a_fixed_lattice": {"at": "Γ", "slope_at_300_K_meV_per_K": 0.41, "zero_point_shift_meV": 306, "shift_at_300_K_meV": 372}, "conduction_edge_at_a_fixed_lattice": {"at": "a point near k = (0.58, 0.15, 0.01)", "slope_at_300_K_meV_per_K": -0.29, "zero_point_shift_meV": -275, "shift_at_300_K_meV": -315}, "frohlich_coupling": {"hole": 4.7, "electron": 2.2}, "frohlich_binding_meV": {"hole": 339, "electron": 162}, "frohlich_mass_m_e": {"hole": 4.0, "electron": 0.91}, "mean_electronic_permittivity": 4.3, "mean_static_permittivity": 16.0, "mean_polar_phonon_meV": 72, "mean_phonon_meV": 51, "rms_displacement_along_one_axis_pm": {"O": {"0 K": 5.1, "300 K": 6.8}, "Ge": {"0 K": 3.3, "300 K": 5.4}, "Hf": {"0 K": 2.6, "300 K": 5.1}}, "volume_change_in_a_learned_potential_percent": {"0 K": 0.67, "300 K": 0.92}, "axes_change_at_300_K_in_a_learned_potential_percent": {"a": 0.27, "c": 0.37}}, "structure": {"origin_choice": 2, "cell": {"a": 4.854, "c": 10.52}, "sites": [["Hf", "4a", 0, 0.25, 0.125], ["Ge", "4b", 0, 0.25, 0.625], ["O", "16f", 0.1725, 0.0182, 0.2933]], "relaxed_in": "r²SCAN", "starting_structure": "a measured one from the Crystallography Open Database"}, "ground_state": {"method": "r²SCAN", "program": "our DFT code", "energy_above_hull_meV_per_atom": 0, "band_gap_eV": 5.0, "band_gap_with_spin_orbit_eV": 4.99, "magnetic_order": "none"}, "notes_on_the_results": {"notes": ["A second learned potential, PET-MAD, gives its own expansion, likewise of a structure that it relaxed, which moves the gap by −40 meV at 0 K and −53 meV at 300 K, with a slope of −0.082 meV/K.", "Halving that mesh moves the shifts at 0 and 300 K by 6 and 5 meV, and the slope by 0.01 meV/K.", "The conduction edge's shift was taken 0.07 Å⁻¹ from it, at the nearest point that the sums' meshes hold, which makes it less sure.", "In VASP's runs for the vibrations, the gap between the wave vectors of the ground state's edges is 4.92 eV before any shift.", "The remaining notes are on the crystal's structure and ground state.", "An estimate puts this formula's other structure higher. It rests on a stored DFT result in VASP's r²SCAN+D4, shifted by a fit to the scale of our DFT code's r²SCAN. Only the shift depends on a structure that a learned potential relaxed."]}, "run_times": {"this_property": ["Our DFT code, r²SCAN single point, 8 runs (12 atoms): from 6 s (75 k-points) to 30 s (432 k-points) on 4 vCPUs (AMD EPYC), summing to 2.9 min.", "Our DFT code, r²SCAN DFPT permittivity and Born charges with their ground state (12 atoms, 75 k-points, 144-point k-mesh for the field's response in a reduced basis): 1.8 min on 16 vCPUs (Intel Xeon).", "The learned potential PET-OMAD, relaxation, and quasi-harmonic phonons in supercells (12-atom unit cell): 94 s on 4 vCPUs (AMD EPYC).", "Our DFT code, r²SCAN single point with band energies, 8 runs (12 atoms, 75 k-points): from 2 s (bands at 1 k-point) to 14 s (bands at 37 k-points) on 4 vCPUs (AMD EPYC), summing to 87 s.", "The learned potential PET-MAD, relaxation, and quasi-harmonic phonons in supercells (12-atom unit cell): 2.0 min on 4 vCPUs (AMD EPYC)."]}}